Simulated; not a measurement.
{"step": "C2H5* → CH3* + CH2*", "face": "C49-TiSi₂(021)", "about": "Part of a network of reactions for the thermal atomic layer deposition of TiSi2 on itself. The slab was cut from the crystal at rev-vdW-DF2's lattice (a = 3.537, b = 13.585, c = 3.572 Å), and is 8.6 Å thick, with its lowest 56% of atoms held and Si outermost. In rev-vdW-DF2 it had the lowest surface energy, by only 0.1%, of 34 endings of 9 low-index faces that aren't polar, each in its smallest cell, at chemical potentials midway between those of the film's equilibria with its two neighbouring solids. In rev-vdW-DF2's tests of this slab with Cl, CO and an adatom, a finer k-mesh than the energies' moved an energy of adsorption by up to 0.010 eV (0.7%), a wider cell (where the site was the same) by 0.01 eV (0.8%), and more held layers by 0.04 eV (3.3%), where the percentages are of those energies' mean size. By rev-vdW-DF2's static energies this ending would take up more Si even at the film's Si-poor limit, so a lone fragment here binds to a face that would probably be partly covered. The solid TiSi2 of a cycle's reactions is the usual form, against which this one's static energy is -0.015 eV an atom in rev-vdW-DF2. The film is taken to be this form of the crystal, though it may grow in another, or be amorphous.", "method": "Plane-wave PAW DFT in our DFT code. rev-vdW-DF2 made the structures and vibrations, from starts that learned potentials proposed, and r²SCAN+rVV10, optB88-vdW and RPBE are single points on those structures. optB88-vdW is close kin to rev-vdW-DF2, so their agreement shows little, and RPBE has no dispersion, so it binds large fragments too weakly. A star marks what is adsorbed. Each fragment is alone in its cell on a clean face, where a film that grows is crowded and rough. Energies are electronic, with no zero-point energy unless they say so. The slab is Ti30Si60, with its lowest 50 atoms held, in a cell of 1.36 nm² by 25 Å, with a dipole correction. Its k-mesh is 2×2 shifted for structures and 3×3 for energies, which are extrapolated from a Gaussian smearing of 0.2 eV. Each energy had a search for lower electronic states. rev-vdW-DF2's also tested for a magnet, and the other methods have spin only where it found one. Wavenumbers are with the slab held still, so by the reduced mass the stretch of a bond to one of its atoms is too low, by up to about half where that atom is much the lighter. Reactants and products are each at their lowest found, and apart, from runs that aren't among those timed here. Atoms count as bonded within 1.22 times the sum of their covalent radii plus 0.1 Å, and hollows of different stacking aren't told apart.", "search": "The learned potential PET-MAD began 18 scans and 40 guesses with the bonds half made, and refined the lowest, which it also tried at 24 other places. Another learned potential climbed from 32 copies of the lowest tops. DFT tried 3 of the lowest paths, and a lower one may exist. Moves between sites and conformers are taken to be faster than the step. One calculator jumped between all these structures, which is the likely cause of any warning on its trajectory's energy.", "known_errors": ["Against 15 barriers of small molecules on Ru, Rh, Ir and NiAl, derived from measurements (three are those of functionals that match molecular beams, one of them RPBE), the mean absolute error was 0.41 eV (46% of the mean size) in rev-vdW-DF2, 0.50 (55%) in r²SCAN+rVV10, 0.35 (39%) in optB88-vdW and 0.16 (18%) in RPBE. On average rev-vdW-DF2 put the 7 from the gas 0.56 eV (77%) too low, the 5 splittings on the surface 0.29 eV (31%) too low and the 3 recombinations 0.28 eV (22%) too high. In rev-vdW-DF2, 29 differences between them of over 0.2 eV (0.87 on average) were 58% off, and 86% had the right sign. So rev-vdW-DF2 missed our pass mark (0.2 eV and 25%, with differences under 50% off and 85% right in sign). RPBE met it. Trends between faces are barely tested. No measured case had a halogen, a precursor or a large ligand, or was on Mo or a silicide.", "A random 162 steps were searched again on PET-MAD alone, about three times as hard and from another seed. In rev-vdW-DF2 its top was over 0.1 eV lower (about 14% of a typical barrier) in 24, and that much higher in 11. Only 10 of the lower ones were converged saddles that lead to the products, and those were at most 0.5 eV lower.", "As a test of the program alone, VASP made r²SCAN+rVV10 single points on the same structures for 1099 steps of smaller fragments without spin. Its barriers differed from our DFT code's by a mean 0.004 eV (0.6% of their mean size), and by at most 0.03."], "outcome": "The top is a saddle that was converged on DFT's forces, with a negative curvature along its mode. DFT relaxations from its two sides gave the structures before and after it. Those could stop at 0.05 eV/Å, so either may be a shelf and no true minimum.", "top_above_the_reactants_eV": {"rev-vdW-DF2": 2.08, "r²SCAN+rVV10": 2.22, "optB88-vdW": 2.12, "RPBE": 2.17, "range": "0.14 eV, 7% of their mean size (0.14 eV without RPBE)"}, "reaction_energy_eV": {"rev-vdW-DF2": -0.05, "r²SCAN+rVV10": -0.14, "optB88-vdW": -0.05, "RPBE": 0.09, "range": "0.23 eV, of values near zero (0.09 eV without RPBE)", "signs": "differ, but only by RPBE's"}, "rates": {"about": "By transition-state theory, at kT/h over the highest in free energy of the top and the two sides, with no tunnelling, diffusion or count of equivalent paths. Where two fragments meet, a constant is per site, and is to be multiplied by both coverages. The adsorbate's atoms vibrate harmonically on a rigid slab, with imaginary modes and those under 50 cm⁻¹ raised to that, which understates the entropy of what is loosely bound.", "°C": [200, 300, 400], "forward": {"rev-vdW-DF2_zero_point_change_to_the_top_eV": -0.14, "rev-vdW-DF2_prefactor_over_the_top_at_300_°C_per_s": "1.9e+13", "log10_rate_constant_per_s": {"rev-vdW-DF2": [-7.5, -3.8, -1.2], "r²SCAN+rVV10": [-9.1, -5.1, -2.3], "optB88-vdW": [-8.0, -4.2, -1.5], "RPBE": [-8.5, -4.6, -1.9], "range": [1.6, 1.3, 1.1], "range_without_RPBE": [1.6, 1.3, 1.1]}}, "backward": {"rev-vdW-DF2_zero_point_change_to_the_top_eV": -0.02, "rev-vdW-DF2_prefactor_over_the_top_at_300_°C_per_s": "3.1e+13", "log10_rate_constant_per_s": {"rev-vdW-DF2": [-9.0, -5.0, -2.2], "r²SCAN+rVV10": [-11.5, -7.1, -4.0], "optB88-vdW": [-9.4, -5.4, -2.6], "RPBE": [-8.5, -4.6, -1.9], "range": [3.0, 2.5, 2.1], "range_without_RPBE": [2.5, 2.1, 1.8]}}}, "in_rev-vdW-DF2": {"apart": {"C2H5*": "C to 1 Si; H to 1 Ti", "CH2*": "C to 1 Si and 1 Ti", "CH3*": "C to 1 Si; H to 1 Ti"}, "along_the_path": {"before": {"eV_against_the_top_on_the_structures_mesh": -1.54, "parting_C1–C4_Å": 1.54, "bonded": "C to 1 Si; H to 1 Ti"}, "top": {"eV_against_the_top_on_the_structures_mesh": 0.0, "parting_C1–C4_Å": 2.09, "bonded": "C to 1 Si and 2 Ti; C to 1 Si"}, "after": {"eV_against_the_top_on_the_structures_mesh": -1.46, "parting_C1–C4_Å": 2.97, "bonded": "C to 1 Si and 2 Ti; C to 1 Si"}}, "at_the_top": {"bonds_to_the_slab_Å": {"C1–Si(s)": [1.89], "C1–Ti(s)": [2.45, 2.45], "C4–Si(s)": [2.16]}, "own_bonds_Å": {"C1–H2": 1.11, "C1–H3": 1.11, "C4–H5": 1.09, "C4–H6": 1.09, "C4–H7": 1.1}, "bader_charge_e": -0.96, "bader_charges_e": {"C1": -0.93, "H2": 0.06, "H3": 0.06, "C4": -0.31, "H5": 0.05, "H6": 0.05, "H7": 0.07}, "work_function_eV": {"clean": 4.95, "with_it": 4.46}, "d_band_centre_of_the_bonded_atoms_when_clean_eV": 1.01, "largest_move_of_a_slab_atom_Å": 0.33, "wavenumbers_cm-1": "609i 66i 113 148 230 326 538 572 711 749 809 874 1165 1326 1377 1383 2852 2901 2907 3032 3103", "structure_Å": "C1 0.00 0.00 0.73; H2 0.33 -0.98 1.13; H3 -1.02 0.19 1.13; C4 0.99 1.14 2.17; H5 0.06 1.49 2.64; H6 1.42 0.27 2.67; H7 1.73 1.96 2.17; Ti(s) 1.12 -1.29 -1.02; Ti(s) -1.44 0.93 -1.02; Si(s) 1.15 1.32 0.03"}}, "run_times": ["a search for a fragment's poses with the learned potential PET-MAD (97 atoms): 186 s on 16 vCPUs (Intel Xeon).", "a search for a step's saddles with the learned potential PET-MAD (97 atoms): 976 s on 16 vCPUs (AMD EPYC).", "rev-vdW-DF2 search for a saddle and its ends in our DFT code, with the learned potential PET-MAD choosing the steps (97 atoms): 956 s on 16 vCPUs (Intel Xeon).", "rev-vdW-DF2 relaxation of a slab in our DFT code (90 atoms): 52 s on 16 vCPUs (Intel Xeon).", "rev-vdW-DF2 single point on a slab in our DFT code, with a search for lower electronic states, 3 runs (90 to 97 atoms): 31 to 999 s each on 16 vCPUs (AMD EPYC, Intel Xeon).", "r²SCAN+rVV10 single point on a slab in our DFT code, with a search for lower electronic states, 2 runs (90 to 97 atoms): 119 to 375 s each on 16 vCPUs (AMD EPYC, Intel Xeon).", "optB88-vdW single point on a slab in our DFT code, with a search for lower electronic states, 2 runs (90 to 97 atoms): 33 to 94 s each on 16 vCPUs (AMD EPYC, Intel Xeon).", "RPBE single point on a slab in our DFT code, with a search for lower electronic states, 2 runs (90 to 97 atoms): 44 to 73 s each on 16 vCPUs (AMD EPYC, Intel Xeon).", "searches for saddles and their ends with a learned potential, and not DFT (97 atoms): 19 s on one shared H100.", "rev-vdW-DF2 force constants of an adsorbate by finite differences in our DFT code, 2 runs (97 atoms): 230 to 1,032 s each on 16 vCPUs (AMD EPYC, Intel Xeon)."]}